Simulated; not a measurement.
{"what": "Modifying a surface, as before an etch: added Cl, on bare Si(111), with adatoms and rest atoms (2×2)", "coverage": "24 Cl atoms in the cell, which is 15.6 per nm², or 2 for each (1×1) cell of the unreconstructed face", "series": "The coverage changes, through 2, 4, 6, 8, 12, 16, 18 and 24 in the cell.", "method": "Plane-wave PAW DFT in our DFT code, with a smooth cutoff centred on 570 eV, a Γ-centred 3×3 mesh, a dipole correction, and Gaussian smearing of 0.02 eV, extrapolated to zero. Slabs and gases were relaxed in r²SCAN+rVV10. RPBE, rev-vdW-DF2 and HSE06 are single points on the r²SCAN+rVV10 structures and lattice, and of those only rev-vdW-DF2 has dispersion. The cell keeps the untreated lattice, so a modified layer can be strained. Energies have no zero-point, thermal or spin–orbit terms, and none is a barrier. Each slab's energy had a search for lower electronic states, spin-polarised ones included (a lighter one in HSE06). Each gas is the lowest of a few shapes, in each functional's own lowest spin, which needn't be the measured ground state.", "starting_surface": "H₁₂Si₇₅, over 153.5 Å². The slab was cut from the bulk crystal, with 3 bilayers, adatoms on T4 sites and an H-capped back. The lowest bilayer and its H are held. The (2×2) pattern is a model of the real face's larger 7×7 reconstruction.", "search": "Basin hopping with short anneals, on the learned potentials PET-MAD-XS and PET-MAD-S (1.6), which have no spin, tried 17,718 structures, with the added atoms on the surface, in its bonds and beneath it. From the lowest, 400 more were tried on another learned potential. The lowest structures on like materials, at a neighbouring coverage (after a further search) and with other added elements were also tried here, first on a learned potential. The surface's own atoms could move, but none was added or lost. A structure didn't count if a molecule had come off, if two like added atoms had bonded, if one lay among the held atoms, or if it stood over 6 Å above the starting top. DFT calculated 20 of them and relaxed 10, with PET-MAD-S choosing the optimiser's steps. The lowest in this cell needn't be the real surface's form, nor one that it can reach.", "known_errors": "This kind's check against measurements passed for structures, and missed for energies and levels. In r²SCAN+rVV10, 25 bond lengths of adatoms on metals, Si and Ge were off by a mean 1.3% (0.03 Å), and the commonest site was right in all 30 layers, though for I on Ni(100) the lowest structure was a rebuilt one, and not the measured overlayer. It overbound H, O, Cl and I on metals by a mean 12% of the bond to the free atom (0.41 eV in 14 cases, against a mark of 8%), and by 28% in the four with a halogen. On those 14, rev-vdW-DF2 erred by 12% and RPBE by 5%. They take the lowest calculated coverage, which can be below the measured one. In r²SCAN+rVV10, eight changes of a work function, ionisation energy or electron affinity were off by a mean 38% (0.51 eV, against a mark of 25%), and 11 of 12 measured signs were right. The largest error was 87% (2.6 eV), for O on diamond, where the search found a rebuilt layer that the real surface needn't have. No binding energy was checked on a semiconductor. Against nine measured enthalpies of reactions among main-group gases, the bare electronic energies were off by a mean 2% (0.16 eV) in r²SCAN+rVV10, 8% in RPBE, 5% in rev-vdW-DF2 and 2% in HSE06. Against four of tungsten's fluorides, which also lack spin–orbit coupling, r²SCAN+rVV10 overbound by a mean 7% (0.9 eV). Removal energies haven't been checked against measurements, and aren't etch rates. They can jump by several eV between coverages, with how well the hole heals. Of about 1,600 whose remaining atoms another calculation also reached, a fifth were over 10% lower with the rest in its lowest known form. RPBE's removal energies can be far below the others'. In one test each on Si, TiN and HfO₂, relaxing the slabs in RPBE at its own volume raised them by 1, 5 and 19% (up to 0.65 eV), which closed under a fifth of that difference. A second search, twice as hard and from another seed, ended over 0.05 eV a cell above or below the first in 3 of 78 plain overlayers, and in 33 of 76 rebuilt layers. Those 33 differed by a median 3% of the mean reaction energy (0.04 eV), and four by over 10%. On the same structures and one k-point, VASP differed from our DFT code by a mean 0.7% in both 173 reaction energies (0.01 eV) and 100 removal energies (0.03 eV). Lower structures can still have been missed. A rebuilt layer's shift of levels depends on the structure that its search ended in, which all the methods share. In 76 such layers a second search moved it by a mean 22% (0.24 eV) in r²SCAN+rVV10, and by up to 2 eV, with a change of sign. It moved 78 plain overlayers' shifts by a mean 4%, and seven of those by 0.05 to 0.5 eV.", "lowest_structure_in_r²SCAN+rVV10": "Back bonds broken in the cell: 19. Added atoms that lie beneath a neighbour: 0. Atoms other than H, N, O, S and halogens that lie over 1.2 Å from the starting places that they best match: 7 Si (up to 5.8 Å; 4 lifted by over 1.5 Å, and at most 4.2). New bonds among the surface's own atoms: 7 Si–Si.", "reaction_energies_eV (negative is downhill)": [{"reaction": "1/2 Cl₂(g) → Cl(surface)", "mean_from_the_starting_surface": {"r²SCAN+rVV10": -2.05, "RPBE": -1.59, "rev-vdW-DF2": -1.89, "HSE06": -1.85}, "methods_on_its_sign": "they agree", "mean_from_18_to_24_in_the_cell": {"r²SCAN+rVV10": -1.05, "RPBE": -0.67, "rev-vdW-DF2": -0.96, "HSE06": -0.81}}, {"reaction": "Cl(g) → Cl(surface)", "mean_from_the_starting_surface": {"r²SCAN+rVV10": -3.36, "RPBE": -2.88, "rev-vdW-DF2": -3.3, "HSE06": -3.15}, "methods_on_its_sign": "they agree"}, {"reaction": "HCl(g) → Cl(surface) + 1/2 H₂(g)", "mean_from_the_starting_surface": {"r²SCAN+rVV10": -1.09, "RPBE": -0.68, "rev-vdW-DF2": -1.03, "HSE06": -0.87}, "methods_on_its_sign": "they agree"}], "taking_off_an_atom": {"about": "The energy to take one atom of the surface into the gas, alone or with ligands from within 5 Å. PET-MAD-S ranked up to 12 unlike atoms that have enough within that reach, mostly with only their own and the nearest others, and DFT relaxed what the easiest of those left behind. That had no further search, so each value is an upper bound on its reaction's energy in this cell. A lone atom was taken from a modified site. Bonds and moves are net changes, since a like atom can drop into the hole. Only these products were tried.", "from_this_surface": [{"leaves_as": "SiCl₃(g)", "its_unpaired_electrons_in_r²SCAN+rVV10": 1, "energy_eV": {"r²SCAN+rVV10": 2.07, "RPBE": 0.93, "rev-vdW-DF2": 2.11, "HSE06": 1.52}, "methods_on_the_sign": "they agree", "bonds_cut": {"Si–Si": 1}, "its_ligands": "It had 3 of its 3 ligands already.", "atoms_tried": 6, "largest_move_of_the_rest_Å": 1.72}, {"leaves_as": "SiCl₂(g)", "its_unpaired_electrons_in_r²SCAN+rVV10": 0, "energy_eV": {"r²SCAN+rVV10": 1.62, "RPBE": 0.63, "rev-vdW-DF2": 1.35, "HSE06": 1.1}, "methods_on_the_sign": "they agree", "bonds_cut": {"Si–Si": 1, "Si–Cl": 1}, "net_bonds_gained_by_the_rest": {"Si–Cl": 1}, "its_ligands": "It had 2 of its 2 ligands already.", "atoms_tried": 6, "largest_move_of_the_rest_Å": 2.05}, {"leaves_as": "SiCl₄(g)", "its_unpaired_electrons_in_r²SCAN+rVV10": 0, "energy_eV": {"r²SCAN+rVV10": 1.27, "RPBE": -0.17, "rev-vdW-DF2": 1.39, "HSE06": 0.51}, "methods_on_the_sign": "they disagree, though the two with dispersion agree", "bonds_cut": {"Si–Cl": 1, "Si–Si": 1}, "its_ligands": "It had 3 of its 4 ligands, and took 1 from other atoms.", "atoms_tried": 6, "largest_move_of_the_rest_Å": 1.78}], "from_the_starting_surface": [{"leaves_as": "Si(g)", "its_unpaired_electrons_in_r²SCAN+rVV10": 2, "energy_eV": {"r²SCAN+rVV10": 5.23, "RPBE": 4.85, "rev-vdW-DF2": 5.2, "HSE06": 5.11}, "methods_on_the_sign": "they agree", "bonds_cut": {"Si–Si": 4}, "atoms_tried": 5, "largest_move_of_the_rest_Å": 0.53}]}, "the_modified_layer": {"about": "All in r²SCAN+rVV10, as means over each group. For the surface's own atoms, two numbers are the values before and after the modification. Bonds are judged by distance. A back bond joins two of the starting surface's atoms, other than H and terminal groups, and counts as broken once it's 25% longer or another atom has gone into it. ICOHP (more negative for a stronger covalent bond, and not a bond energy) and the bond order ICOBI come from our DFT code's own, still provisional projection, and compare only between bonds of the same elements. Bader's charges are left out where their basins are in doubt. Löwdin's depend on the projection, and show only trends.", "added_atoms": [{"atoms": "24 Cl, bonded to 1 Si", "height_over_those_Å": 1.03, "Bader_charge_e": -0.76, "Löwdin_charge_e": -0.2, "Cl–Si": {"length_Å": 2.056, "range_Å": [2.03, 2.09], "ICOHP_eV": -7.09, "ICOBI": 0.88}}], "lowest_and_highest_added_atom_over_the_starting_top_Å": [-1.42, 5.1], "mean_distance_to_the_nearest_like_added_atom_Å": {"Cl": 3.21}, "the_surface's_atoms": [{"atoms": "9 Si, bonded to 1 Cl of the added atoms", "rise_Å": -0.05, "Bader_charge_e": [-0.07, null], "change_of_Löwdin_charge_e": 0.29, "back_bonds_an_atom": {"before": 4.0, "kept": 2.8, "broken": 1.2, "new": {"Si": 0.2}}, "kept_back_bonds": {"to": "Si", "length_Å": [2.4, 2.35], "ICOHP_eV": [-5.07, -5.43], "ICOBI": [0.875, 0.882]}}, {"atoms": "2 Si, bonded to 2 Cl of the added atoms", "rise_Å": 1.37, "Bader_charge_e": [0.13, 1.48], "change_of_Löwdin_charge_e": 0.45, "back_bonds_an_atom": {"before": 4.0, "kept": 1.0, "broken": 3.0, "new": {"Si": 1.0}}, "kept_back_bonds": {"to": "Si", "length_Å": [2.47, 2.434], "ICOHP_eV": [-4.28, -5.19], "ICOBI": [0.852, 0.861]}}, {"atoms": "1 lifted Si, bonded to 2 Cl of the added atoms", "rise_Å": 1.7, "Bader_charge_e": [0.13, 1.56], "change_of_Löwdin_charge_e": 0.47, "back_bonds_an_atom": {"before": 4.0, "kept": 1.0, "broken": 3.0, "new": {"Si": 1.0}}, "kept_back_bonds": {"to": "Si", "length_Å": [2.472, 2.447], "ICOHP_eV": [-4.27, -5.15], "ICOBI": [0.851, 0.827]}}, {"atoms": "3 lifted Si, bonded to 3 Cl of the added atoms", "rise_Å": 4.01, "Bader_charge_e": [0.35, 2.26], "change_of_Löwdin_charge_e": 1.09, "back_bonds_an_atom": {"before": 3.0, "kept": 0.0, "broken": 3.0, "new": {"Si": 1.0}}}], "broken_back_bonds_in_the_cell": 19}, "levels_eV": {"about": "The edges are the highest filled and lowest empty levels on the mesh, from the vacuum over the top face. The whole slab's are often states of its untreated back, so the upper half's take only levels with a third or more of their weight above about the starting slab's middle, and can jump by 1 eV or more as a level crosses that share. They are a thin slab's, which may be surface states, and aren't the bulk's ionisation energy or electron affinity.", "edges": {"r²SCAN+rVV10": {"before": {"whole_slab": [-5.07, -4.35], "upper_half": [-5.07, -4.35]}, "after": {"whole_slab": [-6.27, -4.85], "upper_half": [-6.27, -4.85]}}, "HSE06": {"before": {"whole_slab": [-5.21, -4.15], "upper_half": [-5.21, -4.15]}, "after": {"whole_slab": [-6.59, -4.76], "upper_half": [-6.59, -4.76]}}}, "rise_of_the_vacuum_level_over_the_held_atoms'_potential": {"r²SCAN+rVV10": 1.01, "RPBE": 0.99, "rev-vdW-DF2": 1.02, "HSE06": 1.18}}, "other_structures": {"others_that_r²SCAN+rVV10_relaxed_to_within_0.01_to_0.2_eV_a_cell": 2}, "structure": {"about": "Relaxed in r²SCAN+rVV10, in Cartesian Å, and without its 48 deepest atoms.", "cell": [[13.315, 0.0, 0.0], [-6.657, 11.531, 0.0], [0.0, 0.0, 29.0]], "added": ["Cl 5.21 5.79 16.82", "Cl -1.60 10.20 16.53", "Cl 11.26 0.65 16.23", "Cl -2.18 3.91 15.63", "Cl -2.94 7.41 15.34", "Cl 2.31 5.58 15.32", "Cl -4.62 10.24 15.28", "Cl 4.42 3.00 15.26", "Cl 8.64 2.01 14.77", "Cl 7.36 5.05 14.03", "Cl 0.43 2.47 13.95", "Cl 5.66 7.92 13.93", "Cl 0.14 8.61 13.85", "Cl 5.87 0.26 13.41", "Cl 5.83 11.07 13.11", "Cl 10.23 5.18 12.62", "Cl 2.70 7.48 12.53", "Cl 2.54 11.26 12.52", "Cl 2.83 3.81 12.47", "Cl -4.72 8.18 12.45", "Cl 2.46 0.12 12.43", "Cl 7.79 2.79 11.38", "Cl -0.40 5.65 11.18", "Cl 5.17 1.53 10.31"], "others": ["Si 4.26 5.03 15.19", "Si -2.77 9.41 15.05", "Si 10.67 2.07 14.89", "Si 5.60 5.93 13.43", "Si -1.36 9.84 13.15", "Si 12.14 1.58 13.05", "Si 5.75 5.74 11.00", "Si -1.26 9.47 10.74", "Si -1.09 1.92 10.65", "Si 10.01 5.47 10.58", "Si 2.33 7.66 10.51", "Si 2.65 11.27 10.46", "Si 2.41 3.90 10.46", "Si 2.09 0.05 10.39", "Si 8.37 8.19 10.38", "Si 7.80 5.99 9.90", "Si 1.09 9.57 9.87", "Si 1.22 5.77 9.86", "Si -2.65 7.73 9.82", "Si 1.13 2.07 9.79", "Si 4.94 11.30 9.73", "Si 8.76 1.99 9.72", "Si 7.13 10.04 9.68", "Si -2.36 11.29 9.66", "Si 10.68 3.41 9.64", "Si 4.37 7.05 9.60", "Si 4.36 4.62 9.53", "Si 7.82 1.93 7.51", "Si 7.77 5.80 7.50", "Si 1.11 9.58 7.48", "Si 1.09 5.78 7.47", "Si -2.26 7.68 7.47", "Si 1.12 1.96 7.43", "Si 11.15 0.00 7.41", "Si 7.71 9.68 7.40", "Si 11.10 3.80 7.37", "Si 4.49 7.66 7.35", "Si -2.21 11.48 7.35", "Si 4.51 3.89 7.33"]}, "run_times": ["r²SCAN+rVV10 relaxation of the starting surface in our DFT code, with other functionals' single points (87 atoms): 509 s on 16 vCPUs (AMD EPYC).", "r²SCAN+rVV10 relaxations of a gas in our DFT code, with other functionals' single points, 8 runs (1 to 5 atoms): 29 to 470 s each on 8 vCPUs (AMD EPYC).", "r²SCAN+rVV10 relaxations with the treatment undone, in our DFT code (87 atoms): 231 s on 16 vCPUs (Intel Xeon 6975P-C).", "r²SCAN+rVV10 relaxations of the surfaces that products leave behind, in our DFT code, with other functionals' single points, 3 runs (86 to 107 atoms): 1,273 to 7,482 s each on 16 vCPUs (AMD EPYC, Intel Xeon).", "HSE06 single points in our DFT code, from r²SCAN+rVV10's states, 2 runs (87 to 111 atoms): 68 to 147 s each on one H100.", "basin hopping on the learned potentials PET-MAD-XS and PET-MAD-S (1.6), 3 runs (111 atoms): 2,106 to 4,074 s each on 16 vCPUs (AMD EPYC).", "random changes to structures, with no calculation, 2 runs: 9 to 12 s each on 4 vCPUs (Intel Xeon).", "relaxations with a learned potential, and not DFT, 5 runs (111 atoms): 1 to 42 s each on one shared H100.", "r²SCAN+rVV10 relaxations of a coverage's candidates in our DFT code, with other functionals' single points (111 atoms): 5,988 s on 16 vCPUs (Intel Xeon)."]}